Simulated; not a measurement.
{"formula": "RbSb3Se5", "space_group": "P2_1/c", "property": "orbital make-up of the electronic states", "method": {"name": "r²SCAN+rVV10, with Löwdin's projections of the states", "program": "our DFT code", "known_error": "In our tests on 61 crystals, our DFT code and VASP agreed within 0.05 eV on a centre and 1 point on a share nine times in ten, but another choice of orbitals often changes a share by 10 to 60% of itself, and typically moves a centre by 0.1 eV, or by 0.3 for an early metal's d and 0.7 for a metal's p."}, "notes": ["Our DFT code projects the states on free atoms' orbitals, made orthogonal by Löwdin's method, and our own script averages over energy, so counts and shares are approximate.", "A shell's centre is the mean energy of the middle 80% of its filled states, over all its element's atoms, and its marks are the means around their 10% and 90% points. Its count includes its share of the bonds, so a formally empty shell has one too.", "Energies are from the valence-band top, and states are counted down to −17 eV. A shell may have gaps between its marks, so its centre is a mean and needn't be a level. Weight in a distant band can pull a mark far out, and the centre too.", "The shares of the highest filled and the lowest empty state are means over any states that are degenerate with them. Those within 0.3 eV can differ, since a flatter band nearby can outweigh that state.", "The rest of the states lies in shells that aren't named, such as most elements' outer s, or in no orbital, as between the atoms. Most metals' empty p shells aren't projected on, so their neighbours' counts and shares take in part of that weight.", "These states are calculated without spin–orbit coupling, which would split Rb 4p, Sb 5p and Se 4p.", "The remaining notes are on the crystal's structure and ground state.", "The gap in r²SCAN+rVV10 is typically 20 to 30% too narrow, by our tests."], "values": {"filled_shells": {"Rb 4p": {"electrons_per_atom": 6.0, "centre_eV": -10.73, "lower_mark_eV": -10.8, "upper_mark_eV": -10.7}, "Sb 5s": {"electrons_per_atom": 1.8, "centre_eV": -8.51, "lower_mark_eV": -13.4, "upper_mark_eV": -1.9}, "Sb 5p": {"electrons_per_atom": 2.6, "centre_eV": null, "lower_mark_eV": null, "upper_mark_eV": -1.4}, "Se 4p": {"electrons_per_atom": 4.5, "centre_eV": -2.26, "lower_mark_eV": -5.5, "upper_mark_eV": -0.6}}, "shares_within_0.3_eV_of_the_valence_band_top_percent": {"Se 4p": 77, "Sb 5s": 11, "Sb 5p": 10, "the rest": 2}, "shares_within_0.3_eV_of_the_conduction_band_bottom_percent": {"Sb 5p": 53, "Se 4p": 32, "Sb 5s": 3, "the rest": 11}, "shares_of_the_highest_filled_state_percent": {"Se 4p": 74, "Sb 5s": 14, "Sb 5p": 10, "the rest": 2}, "shares_of_the_lowest_empty_state_percent": {"Sb 5p": 55, "Se 4p": 27, "Sb 5s": 4, "the rest": 14}}, "structure": {"cell": {"a": 8.76, "b": 12.968, "c": 12.227, "beta": 128.83}, "sites": [["Rb", "4e", 0.1807, 0.2488, 0.2977], ["Sb", "4e", 0.2386, 0.5982, 0.1212], ["Sb", "4e", 0.3135, 0.5394, 0.8201], ["Sb", "4e", 0.3616, 0.558, 0.5402], ["Se", "4e", 0.0962, 0.5145, 0.2821], ["Se", "4e", 0.1323, 0.6397, 0.5861], ["Se", "4e", 0.3217, 0.0898, 0.5992], ["Se", "4e", 0.3201, 0.6903, 0.9607], ["Se", "4e", 0.4039, 0.1286, 0.1456]], "relaxed_in": "r²SCAN+rVV10", "starting_structure": "a measured one from the Crystallography Open Database"}, "ground_state": {"method": "r²SCAN+rVV10", "program": "our DFT code", "energy_above_hull_meV_per_atom": 0, "magnetic_order": "none"}, "notes_on_the_results": {"notes": ["Part of Sb 5p lies far down, among the s bands, which pull its lower mark down to −10.7 eV, and can pull its centre too, which comes out at −3.82 eV, so neither is given as a value.", "The highest energy at which Rb 4p holds most of the states is −10.61 eV, and the next band begins 1.10 eV above that."]}, "run_times": {"this_property": ["Our DFT code, r²SCAN+rVV10 single point with density of states (36 atoms, 3×3×3 k-mesh, 210-point k-mesh for the density of states): 8.4 min on 16 vCPUs (Intel Xeon)."]}}